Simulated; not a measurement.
{"formula": "Sc2ZrZn", "space_group": "Imm2", "property": "electric field gradients and quadrupole couplings", "method": {"name": "r²SCAN", "program": "dft", "known_error": "In our tests on 74 crystals, 83 quadrupole couplings of various elements lay typically 10% from the measured ones, and within 25% four times in five, though small ones can be far off."}, "notes": ["The gradients are for atoms at rest. Vzz is the tensor's principal value of largest size. A coupling is the size of eQVzz/h, for the isotope's tabulated quadrupole moment Q (Stone, IAEA, INDC(NDS)-0833, 2021). A site's number counts its element's sites in the structure's order."], "caution": "Some of these results are doubtful; see the notes after them.", "values": {"sites": {"Sc1": {"Vzz_1e21_V_per_m2": 2.78, "asymmetry": 0.25, "Vzz_axis": "along b", "isotope": "45Sc", "quadrupole_coupling_size_MHz": 14.8, "highest_NQR_line_MHz": 3.15}, "Sc2": {"Vzz_1e21_V_per_m2": -2.52, "asymmetry": 0.69, "Vzz_axis": "along c", "isotope": "45Sc", "quadrupole_coupling_size_MHz": 13.4, "highest_NQR_line_MHz": 2.73}, "Zr": {"Vzz_1e21_V_per_m2": 11.7, "asymmetry": 0.07, "isotope": "91Zr", "quadrupole_coupling_size_MHz": 49.7, "highest_NQR_line_MHz": 14.9}, "Zn": {"Vzz_1e21_V_per_m2": 0.62, "asymmetry": 0.48, "isotope": "67Zn", "quadrupole_coupling_size_MHz": 1.84, "highest_NQR_line_MHz": 0.53}}}, "structure": {"cell": {"a": 3.401, "b": 4.803, "c": 10.412}, "sites": [["Sc", "2a", 0, 0, 0], ["Sc", "2b", 0, 0.5, 0.2129], ["Zr", "2a", 0, 0, 0.43], ["Zn", "2b", 0, 0.5, 0.7118]], "relaxed_in": "r²SCAN", "starting_structure": "a calculated one from the Alexandria database"}, "ground_state": {"method": "r²SCAN", "program": "dft", "energy_above_hull_meV_per_atom": 76, "magnetic_order": "none"}, "notes_on_the_results": {"notes": ["At Zr and Zn, a coarser mesh of k-points may change the gradient by up to a quarter, or by 0.04 × 10²¹ V/m² where it is small."]}, "run_times": {"this_property": ["r²SCAN single point with electric field gradients, 2 runs (4 atoms): 19 s (4,608 k-points) and 38 s (11,979 k-points) on 16 vCPUs (Intel Xeon)."]}}